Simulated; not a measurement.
{"material": "amorphous SiO₂/largely crystalline HfO₂ with an oxide layer of 50% Ca and 50% V", "family": "dipole layers between amorphous silica and largely crystalline hafnia", "design": {"dopant": "V", "codopant": "Ca", "share": 50}, "added_cations_1e14_per_cm2": {"Ca": 3.63, "V": 3.63}, "method": "Learned potentials made this structure. NEP89 quenched the two films, and PET-MAD relaxed them, and then, with every mass set to 25 u, melted the middle of the stack at 5000 K, held it at 3200 K for 4.5 ps, cooled it to 1400 K in 9 ps and then to 100 K, and relaxed it. r²SCAN at 500 eV (PAW, Γ point, dipole correction) then relaxed it for up to 12 steps, towards 0.12 eV/Å. Atoms tagged 0 stayed where the potentials put them, and those tagged 2 moved as one body. The undoped stacks' and crystalline oxides' values were calculated beforehand in the DFT code, with the same PAW files. A threshold shift is the vacuum step of a blank, which is the same stack with a layer of HfO₂, less this stack's.", "check_against_measurements": "This method missed its check: for six elements, differences between mean shifts were 0.32 V off, where 0.25 was allowed and predicting no change gives 0.44. That supports a large change's direction, and not its size. The other quantities are unchecked. No measured shift was compared for Ca. No measured shift was compared for V.", "limits": "There is no silicon channel, gate metal or fixed charge, and the layer was put at the interface by hand. The potentials have no explicit long-range electrostatics. PET-MAD's energies favour large dipoles more than r²SCAN's do, so it probably exaggerates differences between layers. The slab's free faces can set its gap. The melt's height is fixed by an assumed volume for each oxide, which the added thickness mostly repeats.", "note": "This is one small glass. Its step scatters from glass to glass by 0.6 to 1.2 V, depending on the layer, so only the mean of many is a prediction. A state's shares are as the DFT code divides it among the atoms, and another division would give other shares.", "zero_of_the_shifts": "The blank only adds HfO₂ to HfO₂, which should shift nothing, yet its vacuum step lies 0.26 ± 0.05 V from that of the stack with no layer, for an unknown cause. So the zero of these shifts is unsure by about that much, and those from the blank were mostly more negative than the measured ones.", "threshold_shift_of_all_cells_V": {"mean": -0.454, "standard_error": 0.074, "cells": 126, "mean_from_the_stack_with_no_layer": -0.197}, "r2SCAN": {"vacuum_step_hafnia_less_silica_eV": -0.532, "slab_gap_eV": 1.94, "highest_filled_state_shares": {"O": 0.95, "Si": 0.0, "Hf": 0.05, "V": 0.0, "Ca": 0.0}, "lowest_empty_state_shares": {"O": 0.28, "Si": 0.01, "Hf": 0.01, "V": 0.7, "Ca": 0.0}, "threshold_shift_V": -0.384, "largest_force_left_eV_per_angstrom": 0.107, "dopants": {"Ca": {"effective_coordination_number": 5.42, "oxygen_bond_angstrom": 2.421, "share_of_its_oxygens_on_Si": 0.3, "share_of_its_oxygens_on_Hf": 0.6}, "V": {"effective_coordination_number": 4.04, "oxygen_bond_angstrom": 1.745, "share_of_its_oxygens_on_Si": 0.28, "share_of_its_oxygens_on_Hf": 0.56}}, "Si_O_Si_bridges": 44, "oxygens_on_one_Si": 8, "O_O_bonds": 0}, "structure_from_the_learned_potentials": {"cell_angstrom": [10.5, 10.5, 30.0], "elements": "O O O O O O O O O O Si O O Si O Si O Si Si Si O O Si O Si Si O O O O O O O O O Si Si Si Si O O O O Si Si Si Si O O O O O O Si O Si Si Si O Si Si O O O Si O O O O O O O O O Hf O O Hf O O O O Hf Hf O Hf Hf O O O O O O O Hf Hf Hf O O O Hf O O O O Hf O O O O O Hf Hf O O O O Hf O O O Hf Hf O O Hf Hf O O O Hf O Hf O O Hf Hf O Hf O Hf O O O O O O O V O O O O O O V V V Ca O O Ca Ca O O Ca", "tags": "1111110101100110011011001100011111101000000011001010110101000101010000002122121222221111211211111221122111122212122222112121221122222111112122111111111111111111111111", "positions_angstrom": [[6.238, 4.172, 17.512], [0.078, 4.572, 13.822], [9.54, 9.838, 11.059], [1.269, 0.657, 10.433], [9.853, 5.144, 11.34], [4.235, 4.32, 13.005], [4.453, 9.65, 7.046], [2.459, 2.853, 14.215], [8.537, 1.467, 6.597], [8.568, 7.282, 10.747], [3.349, 4.488, 11.611], [7.376, 3.233, 5.284], [0.946, 4.693, 7.286], [5.469, 1.372, 14.965], [5.648, 10.447, 10.734], [6.876, 3.673, 9.208], [5.668, 2.308, 6.809], [5.83, 9.151, 11.654], [1.61, 2.265, 10.64], [7.638, 4.477, 6.325], [7.508, 4.774, 10.227], [6.952, 2.124, 9.744], [7.037, 1.801, 6.07], [3.736, 7.984, 9.105], [4.014, 2.986, 13.963], [10.454, 10.32, 9.828], [4.227, 7.091, 6.698], [0.634, 2.072, 6.878], [2.06, 8.692, 7.18], [9.506, 8.21, 13.107], [1.904, 5.091, 12.094], [4.003, 5.59, 10.589], [7.334, 9.1, 12.171], [0.536, 2.851, 11.703], [1.357, 7.466, 18.841], [10.15, 5.696, 7.31], [9.73, 8.643, 14.653], [1.544, 3.213, 7.616], [5.978, 0.838, 9.457], [6.539, 0.26, 5.693], [0.088, 8.867, 9.012], [5.784, 6.479, 8.675], [7.687, 3.846, 7.823], [4.573, 2.698, 7.935], [4.339, 9.165, 14.384], [4.712, 6.883, 9.847], [0.469, 8.68, 7.43], [9.09, 5.178, 6.185], [5.458, 7.73, 10.992], [5.279, 3.87, 8.85], [4.911, 9.375, 12.935], [10.352, 9.984, 6.654], [3.07, 2.932, 11.12], [8.772, 8.572, 11.718], [9.738, 0.863, 8.785], [0.396, 4.378, 12.283], [5.798, 6.813, 7.068], [8.838, 5.746, 10.267], [4.536, 1.378, 8.891], [9.944, 0.983, 7.184], [3.575, 8.362, 7.516], [2.728, 8.968, 14.139], [6.461, 5.6, 6.239], [4.786, 2.796, 15.504], [6.073, 9.755, 6.909], [6.995, 1.25, 15.364], [9.519, 5.755, 8.803], [6.605, 8.215, 6.757], [3.15, 3.108, 7.275], [6.627, 10.364, 8.325], [1.504, 2.949, 9.203], [10.481, 7.232, 6.913], [4.592, 1.297, 22.898], [4.4, 2.294, 18.262], [1.09, 8.018, 24.288], [1.088, 9.272, 22.705], [2.448, 7.144, 16.059], [6.339, 5.433, 23.187], [0.862, 5.097, 16.63], [1.092, 6.546, 22.9], [6.338, 4.058, 24.658], [8.086, 9.274, 22.705], [9.84, 5.435, 23.188], [4.592, 2.766, 24.289], [1.656, 2.098, 17.316], [10.084, 6.476, 19.19], [0.243, 3.531, 17.732], [9.963, 5.025, 21.006], [8.089, 6.549, 22.898], [6.172, 5.0, 20.917], [4.035, 4.88, 18.882], [1.093, 4.02, 22.708], [2.84, 2.498, 20.344], [2.451, 9.592, 16.7], [1.359, 8.92, 20.476], [2.542, 1.149, 18.866], [1.432, 3.832, 20.708], [2.842, 1.618, 24.715], [2.839, 4.059, 24.666], [0.122, 7.42, 15.259], [8.109, 4.411, 20.299], [9.835, 1.62, 24.715], [2.842, 6.87, 24.716], [4.215, 7.282, 18.344], [9.127, 0.204, 17.451], [4.622, 8.842, 17.224], [8.11, 6.53, 19.904], [6.339, 9.31, 24.663], [8.09, 1.302, 22.889], [4.59, 6.548, 22.896], [9.204, 7.804, 17.775], [9.837, 0.184, 23.188], [2.551, 5.991, 17.782], [6.338, 6.867, 24.715], [9.84, 6.87, 24.714], [4.596, 9.273, 22.703], [4.587, 4.021, 22.707], [2.839, 0.184, 23.188], [5.932, 7.89, 20.617], [6.049, 0.293, 21.099], [1.089, 1.296, 22.905], [4.509, 6.313, 20.31], [4.591, 8.018, 24.287], [9.854, 0.063, 21.166], [2.84, 9.311, 24.657], [8.09, 2.768, 24.284], [4.632, 9.502, 20.592], [9.147, 4.696, 18.469], [8.09, 4.026, 22.702], [6.344, 1.617, 24.712], [8.089, 8.018, 24.289], [9.838, 4.061, 24.659], [6.342, 0.181, 23.187], [1.244, 4.921, 19.032], [3.558, 4.796, 16.433], [8.0, 8.324, 20.767], [9.322, 0.892, 19.525], [8.39, 8.897, 15.507], [1.09, 2.769, 24.292], [2.833, 10.451, 21.043], [2.841, 5.431, 23.192], [9.835, 9.311, 24.66], [3.217, 7.912, 20.714], [9.36, 1.644, 13.916], [0.349, 9.806, 14.924], [4.066, 10.182, 18.71], [4.654, 0.004, 15.365], [8.013, 2.445, 19.927], [1.732, 8.623, 15.556], [10.07, 7.897, 20.703], [8.116, 9.645, 19.364], [0.973, 10.372, 19.132], [7.835, 3.83, 14.465], [2.882, 5.274, 21.134], [6.551, 9.105, 17.429], [4.677, 3.801, 17.46], [8.383, 2.38, 14.999], [8.306, 9.205, 17.346], [0.88, 1.534, 15.13], [9.577, 2.848, 16.253], [4.87, 8.036, 15.362], [5.144, 2.615, 20.715], [9.337, 5.382, 15.46], [4.953, 1.731, 13.435], [0.239, 2.51, 19.572], [2.095, 5.214, 14.675]]}, "structure_after_r2SCAN": {"cell_angstrom": [10.5, 10.5, 30.0], "elements": "O O O O O O O O O O Si O O Si O Si O Si Si Si O O Si O Si Si O O O O O O O O O Si Si Si Si O O O O Si Si Si Si O O O O O O Si O Si Si Si O Si Si O O O Si O O O O O O O O O Hf O O Hf O O O O Hf Hf O Hf Hf O O O O O O O Hf Hf Hf O O O Hf O O O O Hf O O O O O Hf Hf O O O O Hf O O O Hf Hf O O Hf Hf O O O Hf O Hf O O Hf Hf O Hf O Hf O O O O O O O V O O O O O O V V V Ca O O Ca Ca O O Ca", "tags": "1111110101100110011011001100011111101000000011001010110101000101010000002122121222221111211211111221122111122212122222112121221122222111112122111111111111111111111111", "positions_angstrom": [[6.028, 3.516, 17.626], [-0.004, 4.486, 13.828], [9.514, 9.817, 11.055], [1.259, 0.645, 10.433], [9.856, 5.128, 11.326], [4.2, 4.285, 13.004], [4.453, 9.65, 7.046], [2.391, 2.749, 14.112], [8.537, 1.467, 6.597], [8.557, 7.272, 10.74], [3.317, 4.489, 11.618], [7.376, 3.233, 5.284], [0.946, 4.693, 7.286], [5.402, 1.199, 14.717], [5.705, 10.415, 10.732], [6.876, 3.673, 9.208], [5.668, 2.308, 6.809], [5.852, 9.107, 11.653], [1.605, 2.257, 10.635], [7.638, 4.477, 6.325], [7.508, 4.77, 10.225], [6.95, 2.124, 9.738], [7.037, 1.801, 6.07], [3.736, 7.984, 9.105], [3.945, 2.89, 13.863], [10.436, 10.313, 9.835], [4.227, 7.091, 6.698], [0.634, 2.072, 6.878], [2.06, 8.692, 7.18], [9.601, 8.133, 13.062], [1.87, 5.066, 12.116], [3.969, 5.602, 10.596], [7.341, 9.048, 12.233], [0.525, 2.833, 11.686], [1.107, 6.767, 18.873], [10.15, 5.696, 7.31], [9.8, 8.256, 14.657], [1.544, 3.213, 7.616], [5.978, 0.838, 9.457], [6.539, 0.26, 5.693], [0.088, 8.867, 9.012], [5.784, 6.479, 8.675], [7.687, 3.846, 7.823], [4.573, 2.698, 7.935], [4.339, 8.998, 14.352], [4.708, 6.876, 9.845], [0.469, 8.68, 7.43], [9.09, 5.178, 6.185], [5.52, 7.697, 10.953], [5.279, 3.87, 8.85], [4.831, 9.244, 12.868], [10.352, 9.984, 6.654], [3.058, 2.934, 11.102], [8.779, 8.54, 11.736], [9.738, 0.863, 8.785], [0.362, 4.347, 12.296], [5.798, 6.813, 7.068], [8.838, 5.741, 10.268], [4.536, 1.378, 8.891], [9.944, 0.983, 7.184], [3.575, 8.362, 7.516], [2.709, 8.696, 14.177], [6.461, 5.6, 6.239], [4.762, 2.606, 15.355], [6.073, 9.755, 6.909], [6.958, 1.031, 14.958], [9.519, 5.755, 8.803], [6.605, 8.215, 6.757], [3.15, 3.108, 7.275], [6.627, 10.364, 8.325], [1.504, 2.949, 9.203], [10.481, 7.232, 6.913], [4.438, 0.23, 22.926], [4.134, 1.61, 17.92], [0.936, 6.951, 24.316], [0.933, 8.205, 22.733], [2.547, 6.977, 16.368], [6.184, 4.366, 23.215], [0.663, 4.673, 16.727], [0.938, 5.48, 22.928], [6.184, 2.992, 24.686], [7.932, 8.207, 22.733], [9.685, 4.368, 23.216], [4.437, 1.699, 24.317], [1.454, 1.496, 17.075], [9.884, 5.619, 19.212], [0.085, 2.893, 17.648], [9.797, 4.006, 21.033], [7.935, 5.482, 22.926], [6.003, 3.973, 20.947], [3.772, 4.119, 18.878], [0.939, 2.954, 22.736], [2.654, 1.539, 20.16], [2.461, 9.466, 16.685], [1.101, 8.122, 20.511], [2.348, 0.387, 18.509], [1.257, 2.897, 20.673], [2.687, 0.552, 24.743], [2.685, 2.993, 24.694], [0.388, 7.094, 15.092], [7.948, 3.449, 20.298], [9.681, 0.553, 24.743], [2.687, 5.803, 24.744], [4.167, 6.545, 18.462], [8.912, -0.651, 17.459], [4.409, 8.051, 17.254], [7.932, 5.584, 19.946], [6.185, 8.243, 24.691], [7.936, 0.235, 22.917], [4.436, 5.482, 22.924], [8.984, 6.778, 17.689], [9.683, -0.883, 23.216], [2.377, 5.399, 17.908], [6.184, 5.801, 24.742], [9.685, 5.803, 24.742], [4.442, 8.206, 22.731], [4.433, 2.954, 22.735], [2.685, -0.883, 23.216], [5.767, 6.896, 20.707], [5.924, -0.808, 21.12], [0.934, 0.23, 22.933], [4.355, 5.365, 20.419], [4.437, 6.951, 24.315], [9.822, -0.919, 21.128], [2.686, 8.244, 24.684], [7.935, 1.701, 24.312], [4.415, 8.5, 20.6], [8.963, 3.821, 18.488], [7.936, 2.959, 22.73], [6.19, 0.55, 24.74], [7.935, 6.952, 24.317], [9.684, 2.995, 24.687], [6.188, -0.886, 23.215], [1.088, 4.149, 19.075], [3.385, 4.399, 16.441], [7.79, 7.371, 20.794], [9.271, -0.014, 19.478], [8.457, 8.052, 15.499], [0.935, 1.703, 24.32], [2.672, 9.424, 21.138], [2.686, 4.365, 23.22], [9.68, 8.244, 24.688], [3.006, 6.891, 20.738], [9.316, 1.584, 13.561], [0.285, 9.497, 15.102], [3.958, 9.376, 18.737], [4.577, -0.113, 15.192], [7.936, 1.479, 19.925], [1.762, 8.391, 15.604], [9.871, 6.947, 20.769], [8.086, 8.64, 19.337], [0.86, 9.597, 19.073], [7.819, 3.73, 14.428], [2.749, 4.208, 21.178], [6.429, 8.238, 17.39], [4.472, 3.207, 17.387], [8.335, 2.197, 14.723], [8.147, 8.316, 17.397], [0.798, 1.302, 14.812], [9.496, 2.332, 16.049], [4.873, 7.826, 15.265], [4.882, 1.624, 20.803], [9.203, 5.277, 15.577], [4.835, 1.65, 13.231], [0.097, 1.671, 19.373], [1.953, 5.081, 14.764]]}, "run_times": ["melt and quench of 2 cells with the learned potential PET-MAD, 64 runs (166 atoms): 2,355 to 5,177 s each on 4 vCPUs (AMD EPYC, Intel Xeon).", "r²SCAN relaxation, 128 runs (166 atoms): 123 to 894 s each on 16 vCPUs (AMD EPYC, Intel Xeon).", "HSE06 single point, 4 runs (166 atoms): 862 to 1,132 s each on 16 vCPUs (Intel Xeon)."]}